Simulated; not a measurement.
{"formula": "C8H16N4O5", "space_group": "P2_1", "property": "electric field gradients and quadrupole couplings", "method": {"name": "r²SCAN+rVV10", "program": "dft", "known_error": "In our tests on 74 crystals, 83 quadrupole couplings of various elements lay typically 10% from the measured ones, and within 25% four times in five, though small ones can be far off."}, "notes": ["The gradients are for atoms at rest. Vzz is the tensor's principal value of largest size. A coupling is the size of eQVzz/h, for the isotope's tabulated quadrupole moment Q (Stone, IAEA, INDC(NDS)-0833, 2021). A site's number counts its element's sites in the structure's order.", "Our tests had no ²H, and no ¹⁴N in a molecule. Where water or a CH₃, NH₃ or NH₄ group turns, a measured coupling is an average, and can be far smaller.", "The remaining notes are on the crystal's structure and ground state.", "In a crystal of molecules, the gap in r²SCAN+rVV10 was typically 35 to 45% narrower than by G₀W₀ in our tests."], "caution": "Some of these results are doubtful; see the notes after them.", "values": {"sites": {"C1": {"Vzz_1e21_V_per_m2": 1.14, "asymmetry": 0.96}, "C2": {"Vzz_1e21_V_per_m2": 2.6, "asymmetry": 0.43}, "C3": {"Vzz_1e21_V_per_m2": 3.46, "asymmetry": 0.39}, "C4": {"Vzz_1e21_V_per_m2": -1.77, "asymmetry": 0.03}, "C5": {"Vzz_1e21_V_per_m2": -2.07, "asymmetry": 0.59}, "C6": {"Vzz_1e21_V_per_m2": 3.91, "asymmetry": 0.28}, "C7": {"Vzz_1e21_V_per_m2": 3.08, "asymmetry": 0.33}, "C8": {"Vzz_1e21_V_per_m2": -1.83, "asymmetry": 0.1}, "H1": {"Vzz_1e21_V_per_m2": 3.57, "asymmetry": 0.09, "isotope": "2H", "quadrupole_coupling_size_MHz": 0.247, "highest_NQR_line_MHz": 0.191}, "H2": {"Vzz_1e21_V_per_m2": 2.89, "asymmetry": 0.08, "isotope": "2H", "quadrupole_coupling_size_MHz": 0.2, "highest_NQR_line_MHz": 0.154}, "H3": {"Vzz_1e21_V_per_m2": 2.62, "asymmetry": 0.04, "isotope": "2H", "quadrupole_coupling_size_MHz": 0.181, "highest_NQR_line_MHz": 0.138}, "H4": {"Vzz_1e21_V_per_m2": 2.73, "asymmetry": 0.02, "isotope": "2H", "quadrupole_coupling_size_MHz": 0.188, "highest_NQR_line_MHz": 0.142}, "H5": {"Vzz_1e21_V_per_m2": 2.6, "asymmetry": 0.05, "isotope": "2H", "quadrupole_coupling_size_MHz": 0.179, "highest_NQR_line_MHz": 0.137}, "H6": {"Vzz_1e21_V_per_m2": 3.12, "asymmetry": 0.12, "isotope": "2H", "quadrupole_coupling_size_MHz": 0.216, "highest_NQR_line_MHz": 0.168}, "H7": {"Vzz_1e21_V_per_m2": 3.3, "asymmetry": 0.22, "isotope": "2H", "quadrupole_coupling_size_MHz": 0.228, "highest_NQR_line_MHz": 0.183}, "H8": {"Vzz_1e21_V_per_m2": 3.31, "asymmetry": 0.12, "isotope": "2H", "quadrupole_coupling_size_MHz": 0.229, "highest_NQR_line_MHz": 0.178}, "H9": {"Vzz_1e21_V_per_m2": 2.95, "asymmetry": 0.1, "isotope": "2H", "quadrupole_coupling_size_MHz": 0.204, "highest_NQR_line_MHz": 0.158}, "H10": {"Vzz_1e21_V_per_m2": 2.63, "asymmetry": 0.07, "isotope": "2H", "quadrupole_coupling_size_MHz": 0.182, "highest_NQR_line_MHz": 0.139}, "H11": {"Vzz_1e21_V_per_m2": 2.81, "asymmetry": 0.03, "isotope": "2H", "quadrupole_coupling_size_MHz": 0.194, "highest_NQR_line_MHz": 0.147}, "H12": {"Vzz_1e21_V_per_m2": 3.08, "asymmetry": 0.12, "isotope": "2H", "quadrupole_coupling_size_MHz": 0.213, "highest_NQR_line_MHz": 0.166}, "H13": {"Vzz_1e21_V_per_m2": 2.71, "asymmetry": 0.03, "isotope": "2H", "quadrupole_coupling_size_MHz": 0.187, "highest_NQR_line_MHz": 0.142}, "H14": {"Vzz_1e21_V_per_m2": 2.6, "asymmetry": 0.18, "isotope": "2H", "quadrupole_coupling_size_MHz": 0.179, "highest_NQR_line_MHz": 0.143}, "H15": {"Vzz_1e21_V_per_m2": 2.79, "asymmetry": 0.08, "isotope": "2H", "quadrupole_coupling_size_MHz": 0.193, "highest_NQR_line_MHz": 0.149}, "H16": {"Vzz_1e21_V_per_m2": 1.84, "asymmetry": 0.01, "isotope": "2H", "quadrupole_coupling_size_MHz": 0.127, "highest_NQR_line_MHz": 0.096}, "O1": {"Vzz_1e21_V_per_m2": -14.2, "asymmetry": 0.27, "isotope": "17O", "quadrupole_coupling_size_MHz": 8.81, "highest_NQR_line_MHz": 2.61}, "O2": {"Vzz_1e21_V_per_m2": -12.0, "asymmetry": 0.89, "isotope": "17O", "quadrupole_coupling_size_MHz": 7.41, "highest_NQR_line_MHz": 2.0}, "O3": {"Vzz_1e21_V_per_m2": -12.4, "asymmetry": 0.57, "isotope": "17O", "quadrupole_coupling_size_MHz": 7.66, "highest_NQR_line_MHz": 2.17}, "O4": {"Vzz_1e21_V_per_m2": -12.3, "asymmetry": 0.81, "isotope": "17O", "quadrupole_coupling_size_MHz": 7.62, "highest_NQR_line_MHz": 2.08}, "O5": {"Vzz_1e21_V_per_m2": -12.5, "asymmetry": 0.58, "isotope": "17O", "quadrupole_coupling_size_MHz": 7.75, "highest_NQR_line_MHz": 2.2}, "N1": {"Vzz_1e21_V_per_m2": -8.26, "asymmetry": 0.22, "Vzz_axis": "at 87° to the line to its nearest atom, an H", "isotope": "14N", "quadrupole_coupling_size_MHz": 4.08, "highest_NQR_line_MHz": 3.28}, "N2": {"Vzz_1e21_V_per_m2": -6.77, "asymmetry": 0.19, "Vzz_axis": "at 51° to its shortest bond (to C)", "isotope": "14N", "quadrupole_coupling_size_MHz": 3.35, "highest_NQR_line_MHz": 2.66}, "N3": {"Vzz_1e21_V_per_m2": -3.63, "asymmetry": 0.65, "Vzz_axis": "at 89° to the line to its nearest atom, an H", "isotope": "14N", "quadrupole_coupling_size_MHz": 1.8, "highest_NQR_line_MHz": 1.64}, "N4": {"Vzz_1e21_V_per_m2": 3.09, "asymmetry": 0.57, "Vzz_axis": "towards a neighbouring C", "isotope": "14N", "quadrupole_coupling_size_MHz": 1.53, "highest_NQR_line_MHz": 1.36}}}, "structure": {"cell": {"a": 5.972, "b": 7.171, "c": 12.685, "beta": 100.52}, "sites": [["C", "2a", 0.0224, 0, 0.3401], ["C", "2a", 0.0662, 0.3351, 0.7339], ["C", "2a", 0.1593, 0.574, 0.2167], ["C", "2a", 0.2032, 0.9204, 0.5383], ["C", "2a", 0.205, 0.9465, 0.4311], ["C", "2a", 0.2791, 0.3926, 0.8151], ["C", "2a", 0.3659, 0.5276, 0.1678], ["C", "2a", 0.4534, 0.3686, 0.483], ["H", "2a", 0.0571, 0.6723, 0.9569], ["H", "2a", 0.0651, 0.937, 0.5818], ["H", "2a", 0.0806, 0.1111, 0.2921], ["H", "2a", 0.1208, 0.5583, 0.6283], ["H", "2a", 0.1216, 0.2238, 0.6852], ["H", "2a", 0.1421, 0.2283, 0.9868], ["H", "2a", 0.2213, 0.8466, 0.189], ["H", "2a", 0.2087, 0.9408, 0.9892], ["H", "2a", 0.275, 0.3332, 0.4696], ["H", "2a", 0.3275, 0.549, 0.0813], ["H", "2a", 0.3127, 0.2422, 0.1601], ["H", "2a", 0.4463, 0.848, 0.019], ["H", "2a", 0.4252, 0.8099, 0.8481], ["H", "2a", 0.4899, 0.9255, 0.3498], ["H", "2a", 0.5066, 0.6189, 0.2009], ["H", "2a", 0.4939, 0.3209, 0.2751], ["O", "2a", 0.0471, 0.4522, 0.2514], ["O", "2a", 0.1012, 0.1413, 0.0406], ["O", "2a", 0.2818, 0.3689, 0.9135], ["O", "2a", 0.2968, 0.8333, 0.9713], ["O", "2a", 0.4437, 0.4551, 0.7766], ["N", "2a", 0.113, 0.7578, 0.2171], ["N", "2a", 0.4172, 0.8712, 0.591], ["N", "2a", 0.4259, 0.912, 0.4197], ["N", "2a", 0.4402, 0.3345, 0.1909]], "relaxed_in": "r²SCAN+rVV10", "starting_structure": "a measured one from the Crystallography Open Database"}, "ground_state": {"method": "r²SCAN+rVV10", "program": "dft", "energy_above_hull_meV_per_atom": 121, "magnetic_order": "none"}, "notes_on_the_results": {"notes": ["By Löwdin's projections, N1's p orbital along the axis of Vzz holds 1.62 electrons, and the two across it 1.23 each on average; N2's p orbital along the axis of Vzz holds 1.53 electrons, and the two across it 1.20 each on average; N3's p orbital along the axis of Vzz holds 1.48 electrons, and the two across it 1.26 each on average. These counts move charge from anions to cations, so they compare only between sites with like neighbours, and to about 0.03 electron. In our tests such counts followed large changes of a gradient, but not always those of about 10%.", "Where the asymmetry is near 1, Vzz's sign and axis say little."]}, "run_times": {"this_property": ["r²SCAN+rVV10 single point with electric field gradients (66 atoms, 72 k-points): 30 s on 16 vCPUs (Intel Xeon).", "r²SCAN+rVV10 single point (66 atoms, 72 k-points): 64 s on 16 vCPUs (Intel Xeon).", "Together these used 25 vCPU-minutes."]}}